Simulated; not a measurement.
{"material": "TiN(001) on Ni₂B(101) (CuAl₂ structure)", "family": "metal films on borides", "design": {"metal": "TiN(001)", "substrate": "Ni2B(101)"}, "interface": "TiN(001) on Ni₂B(101) (CuAl₂ structure)", "metal_structure": "rock salt", "model": "A clean film on a clean face, at 0 K. It is strained to a common cell with at least six of its atoms to a layer, and never to a smaller one or a multiple of that, even where the two lattices match, so it usually meets the face at many different sites. The work of adhesion is the work to part them, or twice the metal's surface energy if that is less. The contact angle follows from it by the Young–Dupré equation.", "method": "r²SCAN+rVV10 with PAW at 450 eV, in the DFT code. The learned potential PET-MAD searched for the face's reconstruction and the film's placing, and DFT relaxed the lowest that it found, with the ceramic's lower half held and the film's outer layers rigid. There is no dipole correction. Each material's crystal and surface energy, and an insulator's band edges, were calculated once beforehand, and aren't among this design's timed runs.", "check_against_measurements": {"summary": "The work of adhesion was compared with published wetting, mostly read at second hand (Samsonov 1973, Passerone 2006 and 2007, and others). Nearly all is of liquid drops, whose works were divided by 0.78, the median ratio of the liquids' measured tensions to the calculated surface energies. On 18 pairs, changes were 1.21 J/m² off, against 1.36 for predicting none. All 18 were calculated to wet fully, though 13 were measured at over 90°, perhaps on oxidised faces. Each value is then twice the metal's surface energy, whatever the substrate. With one disputed pair, Cu on TiB₂, the method is no better than predicting no change. The height is unchecked. Those pairs are all on TiB₂, ZrB₂ and HfB₂, so the other borides are unchecked, as are films of Sb, Bi and compounds.", "properties": {"work of adhesion": {"bar": "missed, with an error in a change of 1.21 J/m² where at most 0.45 was allowed, and 55% of signs right where 80% were needed", "least_change_taken_as_resolved": "1.3 J/m²"}}}, "warnings": ["The film is perfectly ordered, and none of its elements is let gather at a face. Its contact angle is only formal."], "work_of_adhesion_J_per_m2": 2.51, "work_to_part_J_per_m2": 2.51, "work_to_part_before_sides_relax_J_per_m2": 3.65, "work_to_part_by_PET_MAD_J_per_m2": 1.56, "given_back_as_sides_relax_J_per_m2": {"film": 0.7, "ceramic": 0.44}, "contact_angle_degrees": 66, "metal_surface_energy_J_per_m2": 1.78, "ceramic_surface_energy_mean_of_both_faces_J_per_m2": 2.85, "first_layer_above_highest_ceramic_atom_angstrom": 1.92, "first_layer_to_nearest_ceramic_atom": {"N–Ni": {"least_angstrom": 1.96, "mean_angstrom": 2.37, "film_atoms": 9, "film_atoms_near_the_least": 6, "near_means_within_angstrom": 0.35}, "N–B": {"least_angstrom": 2.62, "mean_angstrom": 2.98, "film_atoms": 9, "film_atoms_near_the_least": 5, "near_means_within_angstrom": 0.35}, "Ti–Ni": {"least_angstrom": 2.26, "mean_angstrom": 2.51, "film_atoms": 9, "film_atoms_near_the_least": 8, "near_means_within_angstrom": 0.35}, "Ti–B": {"least_angstrom": 2.4, "mean_angstrom": 2.85, "film_atoms": 9, "film_atoms_near_the_least": 2, "near_means_within_angstrom": 0.35}}, "in_the_top_angstrom_of_a_cell_of_the_bare_face": "2 Ni and 1 B", "area_angstrom2": 79.5, "film_principal_strains": [0.0341, -0.0425], "angle_as_laid_between_film_shortest_in_plane_bond_and_face_shortest_repeat_degrees": 18.2, "k_mesh": [4, 2, 1], "crystals": ["Ni₂B is indexed in I4/mcm, with a = 4.919 Å, c = 4.199 Å, as DFT relaxed it. It started from the Crystallography Open Database's entry 1511265, which PET-MAD relaxed first."], "structure_relaxed_by_PET_MAD": {"cell_angstrom": [[-5.148, 3.915, 0.0], [-10.018, -7.831, 0.0], [0.0, 0.0, 27.869]], "elements": ["Ni", "Ni", "Ni", "Ni", "Ni", "B", "B", "B", "B", "B", "Ni", "Ni", "Ni", "Ni", "Ni", "Ni", "Ni", "Ni", "Ni", "Ni", "B", "B", "B", "B", "B", "Ni", "Ni", "Ni", "Ni", "Ni", "Ni", "Ni", "Ni", "Ni", "Ni", "B", "B", "B", "B", "B", "Ni", "Ni", "Ni", "Ni", "Ni", "Ni", "Ni", "Ni", "Ni", "Ni", "B", "B", "B", "B", "B", "Ni", "Ni", "Ni", "Ni", "Ni", "Ni", "Ni", "Ni", "Ni", "Ni", "B", "B", "B", "B", "B", "Ni", "Ni", "Ni", "Ni", "Ni", "Ni", "Ni", "Ni", "Ni", "Ni", "B", "B", "B", "B", "B", "Ni", "Ni", "Ni", "Ni", "Ni", "Ti", "Ti", "Ti", "Ti", "Ti", "Ti", "Ti", "Ti", "Ti", "N", "N", "N", "N", "N", "N", "N", "N", "N", "Ti", "Ti", "Ti", "Ti", "Ti", "Ti", "Ti", "Ti", "Ti", "N", "N", "N", "N", "N", "N", "N", "N", "N", "Ti", "Ti", "Ti", "Ti", "Ti", "Ti", "Ti", "Ti", "Ti", "N", "N", "N", "N", "N", "N", "N", "N", "N", "Ti", "Ti", "Ti", "Ti", "Ti", "Ti", "Ti", "Ti", "Ti", "N", "N", "N", "N", "N", "N", "N", "N", "N"], "positions_angstrom": [[-8.805, -0.518, 5.5], [-4.742, -0.518, 5.5], [-0.679, -0.518, 5.5], [-11.782, -4.434, 5.5], [-7.72, -4.434, 5.5], [-10.845, -1.009, 5.764], [-6.782, -1.009, 5.764], [-2.719, -1.009, 5.764], [-13.823, -4.924, 5.764], [-9.76, -4.924, 5.764], [-9.846, -2.883, 5.913], [-5.783, -2.883, 5.913], [-6.868, 1.032, 5.913], [-2.805, 1.032, 5.913], [-8.761, -6.798, 5.913], [-7.826, -2.293, 6.981], [-3.764, -2.293, 6.981], [-4.848, 1.622, 6.981], [-10.804, -6.208, 6.981], [-11.889, -2.293, 6.981], [-6.775, -4.103, 7.244], [-7.86, -0.188, 7.244], [-3.797, -0.188, 7.244], [-14.9, -4.103, 7.244], [-10.838, -4.103, 7.244], [-9.895, -0.715, 7.56], [-5.832, -0.715, 7.56], [-1.769, -0.715, 7.56], [-12.873, -4.63, 7.56], [-8.81, -4.63, 7.56], [-9.897, -2.791, 8.609], [-5.834, -2.791, 8.609], [-6.919, 1.124, 8.609], [-2.857, 1.124, 8.609], [-8.812, -6.707, 8.609], [-7.861, -3.292, 8.866], [-8.946, 0.624, 8.866], [-4.883, 0.624, 8.866], [-0.82, 0.624, 8.866], [-11.924, -3.292, 8.866], [-7.918, -1.2, 9.126], [-3.856, -1.2, 9.126], [-4.941, 2.716, 9.126], [-10.896, -5.115, 9.126], [-6.833, -5.115, 9.126], [-9.982, -0.625, 10.258], [-5.912, -0.617, 10.231], [-1.846, -0.638, 10.216], [-12.944, -4.547, 10.247], [-8.888, -4.55, 10.226], [-8.954, -2.46, 10.482], [-4.891, -2.474, 10.44], [-5.97, 1.458, 10.489], [-1.892, 1.445, 10.449], [-13.012, -2.478, 10.51], [-10.974, -2.963, 10.735], [-6.919, -2.949, 10.717], [-8.001, 0.977, 10.733], [-3.93, 0.991, 10.744], [-9.863, -6.916, 10.725], [-7.984, -1.117, 11.742], [-4.03, -1.125, 11.77], [-5.064, 2.776, 11.871], [-10.946, -5.064, 11.782], [-6.965, -5.029, 11.809], [-10.127, -1.678, 12.102], [-6.057, -1.599, 12.28], [-7.078, 2.309, 12.106], [-2.936, 2.318, 12.19], [-8.898, -5.582, 12.088], [-8.974, -3.4, 12.378], [-5.111, -3.364, 12.397], [-6.012, 0.498, 12.401], [-1.943, 0.486, 12.328], [-12.828, -3.487, 12.432], [-10.754, -2.924, 14.043], [-7.06, -2.819, 13.926], [-8.117, 1.072, 13.375], [-3.947, 1.12, 13.479], [-9.864, -6.895, 13.32], [-11.201, -0.867, 13.527], [-7.116, -0.768, 13.572], [-3.003, -0.794, 13.468], [-3.991, 3.129, 13.568], [-9.872, -4.79, 13.496], [-9.139, -1.105, 13.745], [-4.943, -1.116, 14.004], [-6.222, 2.734, 14.056], [-11.781, -5.373, 14.026], [-7.968, -5.493, 14.031], [-6.013, -1.822, 16.132], [-3.186, -2.278, 15.908], [-5.483, 1.185, 16.021], [-9.372, -4.383, 15.93], [-6.428, -4.79, 15.947], [-8.76, -1.353, 16.063], [-12.72, -7.037, 15.917], [-9.866, -7.471, 15.933], [-12.246, -3.954, 16.043], [-4.369, -0.555, 15.981], [-1.491, -0.95, 15.973], [-13.863, -5.272, 16.14], [-7.649, -3.099, 15.988], [-4.817, -3.535, 16.138], [-7.15, -0.064, 16.153], [-11.081, -5.726, 15.955], [-8.184, -6.105, 15.948], [-10.51, -2.681, 16.013], [-7.161, -0.044, 18.184], [-4.323, -0.506, 18.154], [-1.506, -0.926, 18.134], [-10.511, -2.68, 18.141], [-7.682, -3.131, 18.165], [-4.839, -3.55, 18.177], [-13.851, -5.277, 18.151], [-11.033, -5.724, 18.111], [-8.198, -6.129, 18.121], [-6.004, -1.81, 18.164], [-3.166, -2.23, 18.096], [-5.49, 1.244, 18.108], [-9.357, -4.416, 18.068], [-6.514, -4.854, 18.09], [-8.832, -1.382, 18.128], [-12.688, -7.033, 18.073], [-9.866, -7.442, 18.076], [-12.18, -3.968, 18.107], [-6.006, -1.802, 20.257], [-3.177, -2.237, 20.257], [-5.496, 1.243, 20.257], [-9.346, -4.412, 20.257], [-6.517, -4.847, 20.257], [-8.836, -1.367, 20.257], [-12.685, -7.022, 20.257], [-9.856, -7.458, 20.257], [-12.175, -3.977, 20.257], [-4.337, -0.497, 20.257], [-1.508, -0.932, 20.257], [-13.845, -5.282, 20.257], [-7.676, -3.107, 20.257], [-4.847, -3.542, 20.257], [-7.166, -0.062, 20.257], [-11.016, -5.717, 20.257], [-8.187, -6.152, 20.257], [-10.505, -2.672, 20.257], [-7.166, -0.062, 22.369], [-4.337, -0.497, 22.369], [-1.508, -0.932, 22.369], [-10.505, -2.672, 22.369], [-7.676, -3.107, 22.369], [-4.847, -3.542, 22.369], [-13.845, -5.282, 22.369], [-11.016, -5.717, 22.369], [-8.187, -6.152, 22.369], [-6.006, -1.802, 22.369], [-3.177, -2.237, 22.369], [-5.496, 1.243, 22.369], [-9.346, -4.412, 22.369], [-6.517, -4.847, 22.369], [-8.836, -1.367, 22.369], [-12.685, -7.022, 22.369], [-9.856, -7.458, 22.369], [-12.175, -3.977, 22.369]]}, "structure_relaxed_by_DFT": {"cell_angstrom": [[-5.148, 3.915, 0.0], [-10.018, -7.831, 0.0], [0.0, 0.0, 27.869]], "elements": ["Ni", "Ni", "Ni", "Ni", "Ni", "B", "B", "B", "B", "B", "Ni", "Ni", "Ni", "Ni", "Ni", "Ni", "Ni", "Ni", "Ni", "Ni", "B", "B", "B", "B", "B", "Ni", "Ni", "Ni", "Ni", "Ni", "Ni", "Ni", "Ni", "Ni", "Ni", "B", "B", "B", "B", "B", "Ni", "Ni", "Ni", "Ni", "Ni", "Ni", "Ni", "Ni", "Ni", "Ni", "B", "B", "B", "B", "B", "Ni", "Ni", "Ni", "Ni", "Ni", "Ni", "Ni", "Ni", "Ni", "Ni", "B", "B", "B", "B", "B", "Ni", "Ni", "Ni", "Ni", "Ni", "Ni", "Ni", "Ni", "Ni", "Ni", "B", "B", "B", "B", "B", "Ni", "Ni", "Ni", "Ni", "Ni", "Ti", "Ti", "Ti", "Ti", "Ti", "Ti", "Ti", "Ti", "Ti", "N", "N", "N", "N", "N", "N", "N", "N", "N", "Ti", "Ti", "Ti", "Ti", "Ti", "Ti", "Ti", "Ti", "Ti", "N", "N", "N", "N", "N", "N", "N", "N", "N", "Ti", "Ti", "Ti", "Ti", "Ti", "Ti", "Ti", "Ti", "Ti", "N", "N", "N", "N", "N", "N", "N", "N", "N", "Ti", "Ti", "Ti", "Ti", "Ti", "Ti", "Ti", "Ti", "Ti", "N", "N", "N", "N", "N", "N", "N", "N", "N"], "positions_angstrom": [[-8.805, -0.518, 5.5], [-4.742, -0.518, 5.5], [-0.679, -0.518, 5.5], [-11.782, -4.434, 5.5], [-7.72, -4.434, 5.5], [-10.845, -1.009, 5.764], [-6.782, -1.009, 5.764], [-2.719, -1.009, 5.764], [-13.823, -4.924, 5.764], [-9.76, -4.924, 5.764], [-9.846, -2.883, 5.913], [-5.783, -2.883, 5.913], [-6.868, 1.032, 5.913], [-2.805, 1.032, 5.913], [-8.761, -6.798, 5.913], [-7.826, -2.293, 6.981], [-3.764, -2.293, 6.981], [-4.848, 1.622, 6.981], [-10.804, -6.208, 6.981], [-11.889, -2.293, 6.981], [-6.775, -4.103, 7.244], [-7.86, -0.188, 7.244], [-3.797, -0.188, 7.244], [-14.9, -4.103, 7.244], [-10.838, -4.103, 7.244], [-9.895, -0.715, 7.56], [-5.832, -0.715, 7.56], [-1.769, -0.715, 7.56], [-12.873, -4.63, 7.56], [-8.81, -4.63, 7.56], [-9.897, -2.791, 8.609], [-5.834, -2.791, 8.609], [-6.919, 1.124, 8.609], [-2.857, 1.124, 8.609], [-8.812, -6.707, 8.609], [-7.861, -3.292, 8.866], [-8.946, 0.624, 8.866], [-4.883, 0.624, 8.866], [-0.82, 0.624, 8.866], [-11.924, -3.292, 8.866], [-7.918, -1.2, 9.126], [-3.856, -1.2, 9.126], [-4.941, 2.716, 9.126], [-10.896, -5.115, 9.126], [-6.833, -5.115, 9.126], [-9.975, -0.629, 10.262], [-5.916, -0.612, 10.235], [-1.842, -0.635, 10.212], [-12.945, -4.539, 10.245], [-8.889, -4.556, 10.219], [-8.926, -2.473, 10.436], [-4.887, -2.472, 10.433], [-5.962, 1.46, 10.473], [-1.894, 1.454, 10.45], [-12.992, -2.481, 10.473], [-10.947, -2.958, 10.732], [-6.913, -2.943, 10.714], [-7.996, 0.981, 10.732], [-3.924, 0.989, 10.734], [-9.855, -6.91, 10.721], [-8.0, -1.126, 11.744], [-4.034, -1.116, 11.773], [-5.036, 2.785, 11.852], [-10.926, -5.049, 11.769], [-6.948, -5.032, 11.785], [-10.136, -1.689, 12.13], [-6.057, -1.574, 12.246], [-7.065, 2.321, 12.078], [-2.92, 2.316, 12.124], [-8.887, -5.587, 12.052], [-8.944, -3.398, 12.355], [-5.114, -3.337, 12.374], [-6.014, 0.516, 12.39], [-1.926, 0.501, 12.311], [-12.814, -3.487, 12.424], [-10.737, -2.884, 13.973], [-7.048, -2.782, 13.883], [-8.112, 1.098, 13.362], [-3.928, 1.141, 13.442], [-9.853, -6.907, 13.299], [-11.2, -0.827, 13.502], [-7.106, -0.733, 13.571], [-2.996, -0.762, 13.435], [-3.963, 3.138, 13.554], [-9.855, -4.788, 13.454], [-9.13, -1.05, 13.75], [-4.934, -1.058, 14.012], [-6.249, 2.734, 14.02], [-11.756, -5.374, 13.992], [-7.974, -5.5, 13.99], [-6.012, -1.856, 16.056], [-3.181, -2.307, 15.767], [-5.484, 1.165, 15.916], [-9.378, -4.395, 15.852], [-6.433, -4.811, 15.867], [-8.766, -1.372, 15.961], [-12.718, -7.062, 15.802], [-9.875, -7.481, 15.841], [-12.262, -3.952, 15.939], [-4.37, -0.592, 15.918], [-1.488, -0.968, 15.929], [-13.871, -5.289, 16.1], [-7.654, -3.108, 15.938], [-4.819, -3.547, 16.114], [-7.146, -0.089, 16.124], [-11.092, -5.733, 15.91], [-8.185, -6.106, 15.906], [-10.525, -2.701, 15.964], [-7.165, -0.047, 18.119], [-4.313, -0.526, 18.082], [-1.507, -0.945, 18.041], [-10.518, -2.687, 18.065], [-7.687, -3.146, 18.096], [-4.832, -3.567, 18.107], [-13.862, -5.295, 18.066], [-11.04, -5.741, 18.037], [-8.205, -6.138, 18.048], [-6.005, -1.822, 18.088], [-3.17, -2.245, 18.03], [-5.493, 1.222, 18.025], [-9.366, -4.426, 17.997], [-6.52, -4.863, 18.028], [-8.833, -1.394, 18.059], [-12.691, -7.045, 17.995], [-9.871, -7.454, 18.006], [-12.188, -3.98, 18.02], [-6.01, -1.813, 20.184], [-3.181, -2.248, 20.184], [-5.5, 1.232, 20.184], [-9.35, -4.423, 20.184], [-6.521, -4.858, 20.184], [-8.839, -1.378, 20.184], [-12.689, -7.034, 20.184], [-9.86, -7.469, 20.184], [-12.179, -3.988, 20.184], [-4.34, -0.508, 20.184], [-1.511, -0.943, 20.184], [-13.849, -5.293, 20.184], [-7.68, -3.118, 20.184], [-4.851, -3.553, 20.184], [-7.17, -0.073, 20.184], [-11.019, -5.728, 20.184], [-8.19, -6.164, 20.184], [-10.509, -2.683, 20.184], [-7.17, -0.073, 22.296], [-4.34, -0.508, 22.296], [-1.511, -0.943, 22.296], [-10.509, -2.683, 22.296], [-7.68, -3.118, 22.296], [-4.851, -3.553, 22.296], [-13.849, -5.293, 22.296], [-11.019, -5.728, 22.296], [-8.19, -6.164, 22.296], [-6.01, -1.813, 22.296], [-3.181, -2.248, 22.296], [-5.5, 1.232, 22.296], [-9.35, -4.423, 22.296], [-6.521, -4.858, 22.296], [-8.839, -1.378, 22.296], [-12.689, -7.034, 22.296], [-9.86, -7.469, 22.296], [-12.179, -3.988, 22.296]]}, "run_times": ["search of a film's placings with PET-MAD (162 atoms): 203 s on 16 vCPUs (AMD EPYC).", "r²SCAN+rVV10 relaxation of a slab, 5 runs (72 to 162 atoms): 61 to 906 s each on 16 vCPUs (AMD EPYC, Intel Xeon)."]}